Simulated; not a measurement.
{"formula": "ZnSiAsP", "space_group": "Cc", "property": "piezoelectric response", "method": {"name": "r²SCAN, from the Berry phases and stresses of strained cells, the Born charges and the vibrations at Γ, at 0 K", "program": "dft", "known_error": "In our tests of r²SCAN on three crystals like wurtzite, d₃₃ was 2 to 20% from the measured one, and a soft crystal's coefficients, or those whose electrons' and atoms' parts largely cancel, can be much further off."}, "notes": ["The coefficients are the independent ones of one domain, in Voigt's notation, with x along a and y in the plane of a and b. e is for a held strain, and d for a free crystal.", "The remaining notes are on the crystal's structure and ground state.", "The gap in r²SCAN is typically 20 to 30% too narrow, by our tests."], "caution": "Some of these results are doubtful; see the notes after them.", "values": {"largest_longitudinal_e_C_per_m2": 0.14, "largest_longitudinal_d_pC_per_N": 0.9, "largest_shear_d_pC_per_N": 1.9, "size_of_hydrostatic_d_pC_per_N": 0.4, "largest_longitudinal_g_mV_m_per_N": 8.9, "largest_thickness_coupling_k2_percent": 0.1, "largest_shear_thickness_coupling_k2_percent": 0.1, "largest_clamped_film_e31f_C_per_m2": 0.13, "largest_harvesting_figure_GPa": 0.2, "e_C_per_m2": {"e11": -0.08, "e12": -0.01, "e13": -0.02, "e15": 0.04, "e24": -0.03, "e26": 0.01, "e31": 0.13, "e32": -0.12, "e33": 0.0, "e35": -0.01}, "d_pC_per_N": {"d11": -0.6, "d12": 0.0, "d13": 0.2, "d15": 0.5, "d24": -0.5, "d26": 0.3, "d31": 1.0, "d32": -0.9, "d33": 0.0, "d35": -0.2}, "elastic_constants_GPa": {"C11": 164, "C12": 29.2, "C13": 62.1, "C22": 164, "C23": 62.2, "C33": 133, "C44": 70.4, "C55": 70.5, "C66": 39.6, "C15": -0.8, "C25": 1.2, "C35": -1.1, "C46": -0.4}}, "structure": {"cell": {"a": 7.771, "b": 7.766, "c": 6.576, "beta": 125.75}, "sites": [["Zn", "4a", 0, 0.1338, 0], ["Si", "4a", 0.0137, 0.3803, 0.4998], ["As", "4a", 0.1403, 0.1307, 0.7499], ["P", "4a", 0.1256, 0.3842, 0.2502]], "relaxed_in": "r²SCAN", "starting_structure": "a calculated one from the Open Quantum Materials Database"}, "ground_state": {"method": "r²SCAN", "program": "dft", "energy_above_hull_meV_per_atom": 4, "magnetic_order": "none"}, "notes_on_the_results": {"notes": ["The longitudinal e is largest in size along (x, y, z) = (−0.88, 0.00, 0.47), at +0.14 C/m². Of that, +0.79 comes from the electrons with the atoms held, and −0.65 from the atoms' shifts, to which the vibration at 477 cm⁻¹ (51% Si and 49% P, by kinetic energy) gives −0.34.", "A plate's most nearly longitudinal thickness vibration has a coupling k² of up to 0.1%, with the plate's normal along (x, y, z) = (−0.89, 0.00, 0.45). Along it, the static permittivity with the cell held is 12.0, and the stiffness against stretching is 177 GPa. A shear thickness vibration's k² is up to 0.1%, with the normal along (x, y, z) = (−0.55, 0.50, 0.67). Its motion is along (x, y, z) = (0.68, 0.74, 0.02), with an e of 0.10 C/m² in size and a stiffness at zero field of 69.3 GPa. The static permittivity along that normal is 12.0.", "In a film that its substrate holds in the plane, the transverse coefficient e₃₁,f, which is the charge on its faces for a stretch in the plane, is up to 0.13 C/m² in size, with the film's normal along (x, y, z) = (−0.11, 0.00, 0.99). With that normal, e₃₁,f is +0.13 C/m² for a stretch along (x, y, z) = (0.99, 0.00, 0.11), against −0.12 for one across that. Of the +0.13, +0.66 comes from the electrons with the atoms held, and −0.53 from the atoms' shifts. The harvesting figure e₃₁,f²/ε is up to 0.2 GPa, with the normal along (x, y, z) = (−0.11, 0.00, 0.99), where the film's relative permittivity is 11.9.", "In size, the largest longitudinal d is 0.9 pC/N, along (x, y, z) = (−0.90, 0.00, 0.44). The largest voltage coefficient g of a plate with electrodes on its faces, which is d over the free crystal's permittivity, both along its normal, is 8.9 mV m/N, along (x, y, z) = (−0.90, 0.00, 0.43). The largest shear coefficient of any cut is 1.9 pC/N in size, with the field along (x, y, z) = (−0.07, 0.00, 1.00), and the shear in the plane normal to the field. The hydrostatic coefficient, which is the polarisation that an equal pressure on all sides gives, is 0.4 pC/N in size.", "The electrons' and the atoms' parts largely cancel, so e and the figures that follow from it are rough."]}, "run_times": {"this_property": ["r²SCAN DFPT Γ-point phonons, permittivity and Born charges with their ground state (8 atoms, 128 k-points, 432-point k-mesh for the density and further k-points of its own for the field's response): 75 s on 16 vCPUs (AMD EPYC).", "r²SCAN single point with Berry-phase polarisation, 9 runs (8 atoms, 180 k-points): 32 to 52 s each on 4 vCPUs (AMD EPYC), summing to 6.0 min.", "Together these used 44 vCPU-minutes."]}}